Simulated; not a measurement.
{"formula": "Sr8Pd2Ga", "space_group": "Cm", "property": "magnetic ground state among collinear orders", "method": {"name": "r²SCAN", "program": "dft", "known_error": "On metals with no moment on V to Ni or in an f shell in our tests, it told rightly whether a magnet has a net moment or is an antiferromagnet in 4 of 7, gave moments to 7 of 18 that have no magnetic order, and made weak magnets' moments several times too large. Its competing phases and elements may have used any of our builds. Put on one zero, their energies agreed within 0.13 meV per atom in nine of ten, but about one magnetic run in fifty ended in another state."}, "notes": ["The moments are spins alone, and a site's is that within a sphere whose radius is about 0.4 of its atom's shortest bond.", "r²SCAN can give a metal moments that are too large, or that the real one lacks, and can choose the wrong order."], "caution": "Some of these results are doubtful; see the notes after them.", "values": {"magnetic_order": "ferromagnetic", "kind_of_order_is_decided_in_this_method": true, "net_moment_μB_per_formula_unit": 0.9, "magnetisation_T": 0.024, "site_moments_μB": {"Ga": 0.22}, "spin_polarisation_at_fermi_level_percent": -27, "list_of_orders": [{"order": "parallel spins", "energy_meV_per_magnetic_atom": 0}, {"order": "no moments", "energy_meV_per_magnetic_atom": 56}]}, "structure": {"cell": {"a": 9.381, "b": 13.942, "c": 7.014, "beta": 107.1}, "sites": [["Sr", "2a", 0, 0, 0], ["Sr", "2a", 0.2768, 0, 0.6016], ["Sr", "4b", 0.1266, 0.2893, 0.7725], ["Sr", "4b", 0.3426, 0.3666, 0.3831], ["Sr", "4b", 0.4243, 0.1401, 0.1731], ["Pd", "4b", 0.1462, 0.1865, 0.3301], ["Ga", "2a", 0.6383, 0, 0.9992]], "relaxed_in": "r²SCAN", "starting_structure": "a calculated one from the Alexandria database"}, "ground_state": {"method": "r²SCAN", "program": "dft", "energy_above_hull_meV_per_atom": 102}, "notes_on_the_results": {"notes": ["By their coarse meshes of k-points, the list's energies can be several meV off.", "The polarisation is averaged over about 0.1 eV, and is negative since it favours the minority spin.", "This is the lowest state found from six collinear starts. The list's distances and energies, per Ga, are from rougher runs with fewer k-points, on the structure relaxed from parallel spins. With the two compared states relaxed and with the full k-points, the best other state lies 52 meV per Ga higher. Most of the moment lies outside the spheres of the atoms that count as magnetic, so these energies aren't couplings between those atoms' spins."]}}